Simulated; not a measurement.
{"formula": "K2SrHgCl6", "space_group": "R3", "property": "electric field gradients and quadrupole couplings", "method": {"name": "r²SCAN+rVV10", "program": "dft", "known_error": "These runs use's own PAW data, which differ from the ground state's."}, "notes": ["The gradients are for atoms at rest. Vzz is the tensor's principal value of largest size. A coupling is the size of eQVzz/h, for the isotope's tabulated quadrupole moment Q (Stone, IAEA, INDC(NDS)-0833, 2021). A site's number counts its element's sites in the structure's order.", "Spin–orbit coupling is left out, which can move the gradients at and beside Hg. In our tests it moved some heavy elements' by next to nothing, and Bi's in Bi₂Se₃ by over half.", "We haven't compared a gradient at Hg with measurement, so the known error doesn't cover it.", "The remaining notes are on the crystal's structure and ground state.", "The gap of a halide in r²SCAN+rVV10 is typically 25 to 35% too narrow, by our tests."], "values": {"sites": {"K1": {"Vzz_1e21_V_per_m2": 0.82, "asymmetry": 0.0, "isotope": "39K", "quadrupole_coupling_size_MHz": 1.19, "highest_NQR_line_MHz": 0.595}, "K2": {"Vzz_1e21_V_per_m2": 1.47, "asymmetry": 0.0, "isotope": "39K", "quadrupole_coupling_size_MHz": 2.15, "highest_NQR_line_MHz": 1.08}, "Sr": {"Vzz_1e21_V_per_m2": 1.56, "asymmetry": 0.0, "isotope": "87Sr", "quadrupole_coupling_size_MHz": 11.5, "highest_NQR_line_MHz": 1.92}, "Hg": {"Vzz_1e21_V_per_m2": 2.59, "asymmetry": 0.0, "Vzz_axis": "along c", "isotope": "201Hg", "quadrupole_coupling_size_MHz": 24.2, "highest_NQR_line_MHz": 12.1}, "Cl1": {"Vzz_1e21_V_per_m2": 9.71, "asymmetry": 0.06, "isotope": "35Cl", "quadrupole_coupling_size_MHz": 19.2, "highest_NQR_line_MHz": 9.59}, "Cl2": {"Vzz_1e21_V_per_m2": 7.69, "asymmetry": 0.02, "isotope": "35Cl", "quadrupole_coupling_size_MHz": 15.2, "highest_NQR_line_MHz": 7.6}}}, "structure": {"cell": {"a": 7.513, "c": 18.407}, "sites": [["K", "3a", 0, 0, 0], ["K", "3a", 0, 0, 0.4978], ["Sr", "3a", 0, 0, 0.7224], ["Hg", "3a", 0, 0, 0.2218], ["Cl", "9b", 0.0684, 0.3336, 0.2936], ["Cl", "9b", 0.0791, 0.7188, 0.7978]], "relaxed_in": "r²SCAN+rVV10", "starting_structure": "a calculated one from the Alexandria database"}, "ground_state": {"method": "r²SCAN+rVV10", "program": "dft", "energy_above_hull_meV_per_atom": 64, "magnetic_order": "none"}, "run_times": {"this_property": ["r²SCAN+rVV10 single point with electric field gradients (10 atoms, 5×5×5 k-mesh): 35 s on 4 vCPUs (Intel Xeon)."]}}